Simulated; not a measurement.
{"material": "amorphous SiO₂/largely crystalline HfO₂ with an oxide layer of 75% Th and 25% B", "family": "dipole layers between amorphous silica and largely crystalline hafnia", "design": {"dopant": "B", "codopant": "Th", "share": 75}, "added_cations_1e14_per_cm2": {"B": 1.81, "Th": 5.44}, "method": "Learned potentials made this structure. NEP89 quenched the two films, and PET-MAD relaxed them, and then, with every mass set to 25 u, melted the middle of the stack at 5000 K, held it at 3200 K for 4.5 ps, cooled it to 1400 K in 9 ps and then to 100 K, and relaxed it. r²SCAN at 500 eV (PAW, Γ point, dipole correction) then relaxed it for up to 12 steps, towards 0.12 eV/Å. Atoms tagged 0 stayed where the potentials put them, and those tagged 2 moved as one body. The undoped stacks' and crystalline oxides' values were calculated beforehand in the DFT code, with the same PAW files. A threshold shift is the vacuum step of a blank, which is the same stack with a layer of HfO₂, less this stack's.", "check_against_measurements": "This method missed its check: for six elements, differences between mean shifts were 0.32 V off, where 0.25 was allowed and predicting no change gives 0.44. That supports a large change's direction, and not its size. The other quantities are unchecked. No measured shift was compared for B. No measured shift was compared for Th.", "limits": "There is no silicon channel, gate metal or fixed charge, and the layer was put at the interface by hand. The potentials have no explicit long-range electrostatics. PET-MAD's energies favour large dipoles more than r²SCAN's do, so it probably exaggerates differences between layers. The slab's free faces can set its gap. The melt's height is fixed by an assumed volume for each oxide, which the added thickness mostly repeats.", "note": "This is one small glass. Its step scatters from glass to glass by 0.6 to 1.2 V, depending on the layer, so only the mean of many is a prediction. A state's shares are as the DFT code divides it among the atoms, and another division would give other shares.", "zero_of_the_shifts": "The blank only adds HfO₂ to HfO₂, which should shift nothing, yet its vacuum step lies 0.26 ± 0.05 V from that of the stack with no layer, for an unknown cause. So the zero of these shifts is unsure by about that much, and those from the blank were mostly more negative than the measured ones.", "threshold_shift_of_all_cells_V": {"mean": -0.376, "standard_error": 0.064, "cells": 128, "mean_from_the_stack_with_no_layer": -0.111}, "r2SCAN": {"vacuum_step_hafnia_less_silica_eV": -0.573, "slab_gap_eV": 3.808, "highest_filled_state_shares": {"Si": 0.0, "O": 0.95, "Hf": 0.04, "Th": 0.02, "B": 0.0}, "lowest_empty_state_shares": {"Si": 0.06, "O": 0.46, "Hf": 0.01, "Th": 0.48, "B": 0.0}, "threshold_shift_V": -1.359, "largest_force_left_eV_per_angstrom": 0.035, "dopants": {"B": {"effective_coordination_number": 2.98, "oxygen_bond_angstrom": 1.375, "share_of_its_oxygens_on_Si": 0.33, "share_of_its_oxygens_on_Hf": 0.5}, "Th": {"effective_coordination_number": 5.68, "oxygen_bond_angstrom": 2.342, "share_of_its_oxygens_on_Si": 0.31, "share_of_its_oxygens_on_Hf": 0.76}}, "Si_O_Si_bridges": 42, "oxygens_on_one_Si": 12, "O_O_bonds": 0}, "structure_from_the_learned_potentials": {"cell_angstrom": [10.5, 10.5, 30.0], "elements": "Si O O O O Si Si O O O Si O Si O O Si Si O Si Si O O O O O O O Si O O Si O O O O O O O Si O Si Si O O Si O Si O O O O Si O O O O Si O O O Si O O Si O O Si O O Si Si Si O Hf Hf O O O O O O O O Hf O Hf O O O O O Hf O Hf O Hf O O O O O Hf Hf O O Hf Hf O O O O O Hf Hf O O O O Hf Hf O O O O Hf Hf O O O O Hf Hf O O Hf Hf O Hf Hf O O O Hf O Th O O O Th O O B O O O O Th O Th O Th O O O O Th B", "tags": "00000101101101110010101010110010110000110110010101101101111000011010010022122212111111222121212112212111221211122211112212211211122222211221221111111111111111111111111", "positions_angstrom": [[2.89, 8.423, 6.051], [7.888, 6.806, 6.4], [8.286, 2.009, 7.378], [9.665, 8.575, 5.903], [4.387, 8.602, 5.476], [2.13, 1.344, 11.698], [6.776, 9.222, 8.933], [4.378, 3.904, 9.586], [7.253, 5.258, 13.879], [8.072, 8.752, 8.069], [2.794, 6.512, 14.93], [9.892, 6.39, 10.842], [1.938, 3.24, 7.118], [7.177, 0.173, 9.49], [4.854, 3.986, 17.222], [9.05, 5.159, 10.184], [1.843, 8.073, 8.592], [3.144, 2.26, 6.639], [7.958, 4.569, 15.22], [1.388, 6.0, 6.593], [6.66, 10.14, 11.963], [4.971, 0.527, 5.886], [5.329, 9.129, 13.932], [1.742, 9.541, 5.694], [9.675, 3.626, 10.24], [8.966, 5.626, 8.588], [7.677, 5.305, 11.155], [6.741, 5.794, 12.435], [0.643, 9.047, 8.051], [0.4, 2.81, 6.814], [9.877, 1.984, 10.358], [2.182, 4.626, 6.356], [4.346, 8.572, 11.604], [3.527, 3.839, 13.31], [7.006, 9.18, 5.641], [5.868, 2.868, 6.331], [1.496, 6.551, 8.125], [10.315, 5.756, 6.296], [2.771, 9.06, 11.442], [6.77, 8.187, 10.127], [8.16, 8.385, 6.475], [7.03, 0.86, 10.936], [8.526, 1.452, 11.112], [10.125, 0.452, 6.424], [8.85, 5.644, 6.964], [5.928, 2.04, 10.824], [0.329, 9.528, 6.514], [3.044, 6.387, 13.344], [4.987, 1.571, 8.39], [2.727, 2.634, 11.026], [2.854, 0.115, 10.937], [9.874, 1.693, 7.395], [2.092, 8.23, 10.176], [0.507, 1.41, 11.383], [2.157, 7.042, 5.616], [5.206, 5.463, 12.115], [5.725, 8.813, 12.431], [2.733, 5.153, 11.035], [0.399, 9.702, 15.561], [5.635, 9.435, 7.806], [4.702, 1.822, 6.797], [6.578, 3.609, 8.692], [3.113, 8.473, 7.668], [3.627, 5.174, 12.434], [1.806, 9.078, 12.726], [1.97, 3.516, 8.703], [2.845, 3.87, 10.036], [10.328, 1.296, 8.88], [8.047, 4.34, 6.5], [5.449, 2.737, 9.43], [7.188, 3.207, 7.222], [5.518, 9.542, 6.193], [3.422, 2.119, 22.696], [10.421, 0.649, 24.089], [4.341, 5.989, 17.306], [6.917, 2.119, 22.701], [5.166, 4.606, 24.466], [5.172, 7.048, 24.517], [5.205, 8.761, 20.796], [5.173, 9.856, 24.462], [7.239, 6.396, 19.829], [9.543, 9.439, 12.657], [8.842, 8.586, 20.915], [3.068, 7.46, 19.98], [9.987, 3.088, 19.084], [0.073, 9.791, 20.364], [10.418, 4.647, 22.509], [10.416, 7.37, 22.704], [10.426, 9.898, 22.505], [2.548, 7.06, 18.032], [1.674, 9.853, 24.46], [9.278, 9.699, 16.919], [3.418, 4.648, 22.51], [3.21, 4.178, 20.112], [10.419, 2.122, 22.703], [7.135, 9.505, 20.264], [1.574, 8.473, 20.903], [3.419, 7.368, 22.706], [8.667, 4.606, 24.465], [9.69, 7.72, 17.13], [6.923, 7.366, 22.698], [5.835, 10.3, 15.415], [0.482, 10.385, 13.739], [9.748, 5.824, 18.91], [1.673, 1.795, 24.512], [3.422, 0.649, 24.087], [8.011, 6.878, 18.03], [8.665, 7.051, 24.524], [1.361, 7.099, 15.361], [6.872, 3.694, 16.066], [1.551, 0.69, 20.32], [3.425, 9.893, 22.506], [6.92, 5.9, 24.093], [8.668, 3.236, 22.991], [5.085, 3.529, 20.874], [3.895, 7.385, 15.746], [6.887, 3.621, 18.491], [8.894, 0.53, 20.339], [6.918, 0.651, 24.092], [8.669, 8.486, 22.989], [8.42, 3.602, 20.805], [1.667, 4.603, 24.465], [8.673, 9.859, 24.457], [7.765, 8.9, 18.41], [0.115, 4.652, 20.291], [1.668, 8.484, 22.989], [2.386, 1.066, 16.542], [3.366, 2.307, 19.174], [1.725, 4.302, 18.496], [5.167, 1.8, 24.519], [5.168, 3.238, 22.991], [5.172, 8.484, 22.99], [1.663, 7.045, 24.518], [6.92, 9.896, 22.508], [10.414, 5.899, 24.094], [6.737, 4.641, 20.396], [1.879, 5.861, 20.494], [1.67, 3.237, 22.989], [3.416, 5.898, 24.096], [0.456, 9.891, 18.33], [8.667, 1.799, 24.518], [6.92, 4.644, 22.51], [8.22, 1.969, 19.192], [2.928, 5.099, 15.806], [0.504, 5.672, 16.967], [10.301, 1.615, 14.446], [9.085, 3.595, 14.611], [9.058, 1.152, 17.629], [3.26, 2.66, 15.143], [6.842, 7.497, 12.499], [8.654, 5.558, 16.298], [10.157, 2.821, 15.034], [7.745, 9.976, 15.712], [1.568, 3.318, 20.93], [5.082, 1.568, 14.957], [6.358, 0.794, 19.701], [2.494, 9.192, 16.847], [2.196, 1.22, 13.312], [8.832, 8.251, 11.143], [3.249, 9.339, 19.043], [3.916, 0.497, 20.33], [4.596, 9.801, 16.785], [6.191, 6.541, 17.226], [4.368, 5.826, 19.435], [0.57, 3.343, 15.957], [1.17, 1.883, 18.305], [6.207, 3.776, 17.264]]}, "structure_after_r2SCAN": {"cell_angstrom": [10.5, 10.5, 30.0], "elements": "Si O O O O Si Si O O O Si O Si O O Si Si O Si Si O O O O O O O Si O O Si O O O O O O O Si O Si Si O O Si O Si O O O O Si O O O O Si O O O Si O O Si O O Si O O Si Si Si O Hf Hf O O O O O O O O Hf O Hf O O O O O Hf O Hf O Hf O O O O O Hf Hf O O Hf Hf O O O O O Hf Hf O O O O Hf Hf O O O O Hf Hf O O O O Hf Hf O O Hf Hf O Hf Hf O O O Hf O Th O O O Th O O B O O O O Th O Th O Th O O O O Th B", "tags": "00000101101101110010101010110010110000110110010101101101111000011010010022122212111111222121212112212111221211122211112212211211122222211221221111111111111111111111111", "positions_angstrom": [[2.89, 8.423, 6.051], [7.888, 6.806, 6.4], [8.286, 2.009, 7.378], [9.665, 8.575, 5.903], [4.387, 8.602, 5.476], [2.163, 1.322, 11.613], [6.776, 9.222, 8.933], [4.387, 3.916, 9.532], [7.101, 5.23, 13.729], [8.072, 8.752, 8.069], [2.679, 6.522, 14.7], [10.042, 6.279, 10.809], [1.938, 3.24, 7.118], [7.175, 0.174, 9.478], [4.644, 3.871, 16.834], [9.116, 5.128, 10.158], [1.843, 8.073, 8.592], [3.144, 2.26, 6.639], [7.812, 4.456, 14.999], [1.388, 6.0, 6.593], [6.628, 10.137, 11.935], [4.971, 0.527, 5.886], [5.131, 9.11, 13.776], [1.742, 9.541, 5.694], [9.668, 3.592, 10.206], [8.966, 5.626, 8.588], [7.728, 5.437, 11.083], [6.663, 5.821, 12.306], [0.643, 9.047, 8.051], [0.4, 2.81, 6.814], [9.873, 1.961, 10.35], [2.182, 4.626, 6.356], [4.35, 8.544, 11.42], [3.561, 3.863, 13.181], [7.006, 9.18, 5.641], [5.868, 2.868, 6.331], [1.496, 6.551, 8.125], [10.315, 5.756, 6.296], [2.782, 9.036, 11.386], [6.725, 8.164, 10.095], [8.16, 8.385, 6.475], [7.038, 0.852, 10.931], [8.524, 1.458, 11.103], [10.125, 0.452, 6.424], [8.85, 5.644, 6.964], [5.943, 2.046, 10.816], [0.329, 9.528, 6.514], [3.033, 6.436, 13.137], [4.987, 1.571, 8.39], [2.807, 2.587, 10.95], [2.841, 0.079, 10.84], [9.874, 1.693, 7.395], [2.047, 8.197, 10.169], [0.536, 1.41, 11.331], [2.157, 7.042, 5.616], [5.168, 5.486, 11.873], [5.675, 8.806, 12.323], [2.672, 5.141, 10.943], [0.207, 9.655, 15.304], [5.635, 9.435, 7.806], [4.702, 1.822, 6.797], [6.578, 3.609, 8.692], [3.113, 8.473, 7.668], [3.615, 5.182, 12.3], [1.867, 9.077, 12.698], [1.97, 3.516, 8.703], [2.863, 3.854, 9.998], [10.328, 1.296, 8.88], [8.047, 4.34, 6.5], [5.45, 2.736, 9.429], [7.188, 3.207, 7.222], [5.518, 9.542, 6.193], [3.105, 1.982, 22.347], [10.104, 0.512, 23.74], [4.175, 5.891, 17.046], [6.6, 1.981, 22.352], [4.85, 4.469, 24.117], [4.856, 6.91, 24.168], [4.907, 8.594, 20.447], [4.856, 9.718, 24.113], [7.044, 6.244, 19.516], [9.571, 9.471, 12.379], [8.548, 8.457, 20.568], [2.825, 7.365, 19.71], [9.698, 3.043, 18.735], [-0.19, 9.693, 20.036], [10.102, 4.51, 22.16], [10.099, 7.233, 22.355], [10.11, 9.761, 22.156], [2.369, 6.967, 17.754], [1.357, 9.716, 24.111], [9.072, 9.594, 16.615], [3.102, 4.51, 22.161], [2.925, 4.067, 19.779], [10.103, 1.984, 22.354], [6.861, 9.364, 19.902], [1.26, 8.323, 20.558], [3.103, 7.231, 22.357], [8.351, 4.469, 24.115], [9.497, 7.624, 16.793], [6.607, 7.229, 22.348], [5.685, 10.269, 15.247], [0.44, 10.386, 13.542], [9.59, 5.786, 18.611], [1.357, 1.657, 24.163], [3.106, 0.511, 23.738], [7.852, 6.757, 17.742], [8.349, 6.914, 24.175], [1.236, 7.105, 15.082], [6.732, 3.547, 15.791], [1.272, 0.588, 20.029], [3.109, 9.756, 22.156], [6.603, 5.763, 23.744], [8.351, 3.099, 22.642], [4.778, 3.351, 20.543], [3.781, 7.35, 15.553], [6.595, 3.475, 18.189], [8.611, 0.401, 19.999], [6.602, 0.514, 23.742], [8.352, 8.349, 22.64], [8.106, 3.471, 20.472], [1.35, 4.466, 24.116], [8.357, 9.722, 24.108], [7.522, 8.776, 18.056], [-0.191, 4.557, 20.005], [1.352, 8.347, 22.639], [2.17, 0.986, 16.299], [3.08, 2.182, 18.852], [1.555, 4.182, 18.107], [4.851, 1.662, 24.17], [4.852, 3.101, 22.642], [4.856, 8.347, 22.641], [1.347, 6.908, 24.169], [6.603, 9.759, 22.159], [10.098, 5.762, 23.745], [6.413, 4.526, 20.06], [1.628, 5.736, 20.153], [1.354, 3.099, 22.64], [3.1, 5.761, 23.747], [0.205, 9.837, 18.019], [8.351, 1.662, 24.169], [6.604, 4.507, 22.16], [7.947, 1.861, 18.871], [2.75, 5.09, 15.536], [0.365, 5.615, 16.68], [10.184, 1.604, 14.138], [8.933, 3.546, 14.294], [8.792, 1.064, 17.31], [3.164, 2.651, 15.015], [6.776, 7.498, 12.461], [8.514, 5.406, 16.091], [10.028, 2.805, 14.719], [7.603, 9.882, 15.346], [1.257, 3.21, 20.568], [4.977, 1.534, 14.802], [6.084, 0.653, 19.346], [2.334, 9.129, 16.595], [2.203, 1.208, 13.219], [8.813, 8.077, 11.093], [2.95, 9.25, 18.783], [3.679, 0.425, 20.024], [4.451, 9.761, 16.614], [6.04, 6.331, 16.934], [4.178, 5.682, 19.159], [0.423, 3.334, 15.634], [0.89, 1.808, 18.018], [5.998, 3.648, 16.939]]}, "run_times": ["melt and quench of 2 cells with the learned potential PET-MAD, 64 runs (167 atoms): 2,367 to 5,486 s each on 4 vCPUs (AMD EPYC, Intel Xeon).", "r²SCAN relaxation, 128 runs (167 atoms): 151 to 1,305 s each on 16 vCPUs (AMD EPYC, Intel Xeon).", "HSE06 single point, 4 runs (167 atoms): 779 to 1,494 s each on 16 vCPUs (AMD EPYC, Intel Xeon)."]}